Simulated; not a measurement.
{"material": "amorphous Ge₄₅Sb₁₁Se₂₉Te₁₅", "nominal_atomic_percent": {"Ge": 45.0, "Sb": 11.0, "Se": 29.0, "Te": 15.0}, "how_its_cells_were_made": "A learned potential (a NEP) cooled 6 melts of about 100 atoms (starting temperature 1200 K) at 0.7 K/ps, under 0.3 GPa, and another, PET-MAD, annealed them. VASP, in r²SCAN+rVV10 without spin, then relaxed each glass's atoms and volume at 0 K. The melts were cooled under a load, which was chosen to bring six trial glasses near their measured densities. So fast a quench leaves more disorder than a real glass has, and the composition may really crystallise or unmix.", "cell": "Number 2 of 6. One cell's values scatter about the glass's.", "atoms_in_the_cell": {"Ge": 46, "Sb": 12, "Se": 30, "Te": 15}, "structure": {"method": "A learned potential's quench, last relaxed in r²SCAN+rVV10 by our DFT code.", "cubic_cell_side_angstrom": 14.255, "positions_angstrom": {"Ge": [[2.99, 13.62, 6.41], [11.76, 10.8, 10.89], [10.12, 7.61, 10.78], [2.37, 0.61, 12.67], [7.9, 2.98, 4.17], [6.07, 4.87, 1.92], [10.24, 10.63, 2.61], [11.55, 3.43, 9.68], [9.97, 4.72, 7.97], [6.96, 13.74, 1.37], [0.16, 3.32, 1.25], [9.92, 11.2, 6.31], [3.76, 6.28, 13.42], [7.79, 0.66, 5.31], [11.9, 0.87, 13.97], [4.99, 12.43, 5.38], [13.1, 6.81, 13.94], [4.12, 11.52, 8.86], [8.39, 11.16, 4.29], [9.51, 9.58, 8.08], [0.29, 9.65, 2.14], [1.25, 1.06, 0.57], [2.51, 1.76, 6.07], [4.85, 0.61, 12.95], [12.34, 10.95, 5.81], [13.04, 7.81, 4.72], [10.18, 4.31, 1.63], [2.95, 0.61, 2.39], [1.36, 11.81, 5.91], [11.68, 6.16, 12.01], [5.47, 6.43, 10.32], [4.05, 11.57, 11.3], [11.27, 2.29, 11.93], [9.75, 13.37, 7.44], [1.46, 12.93, 3.53], [2.28, 10.29, 7.78], [9.76, 11.73, 0.49], [2.29, 8.15, 11.78], [11.1, 0.06, 9.32], [12.58, 10.74, 3.35], [6.86, 13.12, 3.85], [0.9, 13.54, 9.74], [6.05, 2.93, 12.73], [10.13, 8.16, 2.22], [8.99, 5.77, 5.58], [2.28, 3.82, 10.29]], "Sb": [[7.26, 0.0, 7.93], [13.78, 13.27, 0.24], [3.9, 3.2, 2.8], [8.38, 9.25, 12.05], [6.19, 8.92, 1.49], [1.23, 4.42, 3.71], [5.66, 4.63, 8.25], [6.71, 9.02, 4.36], [7.54, 7.77, 7.82], [1.52, 5.59, 6.63], [3.97, 10.1, 4.47], [6.39, 11.56, 7.47]], "Se": [[1.88, 12.54, 11.94], [1.94, 11.33, 1.73], [9.77, 14.05, 14.22], [12.64, 1.68, 8.42], [0.37, 4.98, 13.71], [10.76, 10.12, 13.24], [7.42, 11.41, 0.33], [5.82, 13.14, 11.61], [3.72, 8.68, 6.67], [8.66, 6.03, 9.66], [12.06, 2.47, 1.61], [11.39, 8.35, 8.88], [12.47, 13.2, 10.98], [4.51, 2.77, 5.41], [0.7, 1.95, 4.56], [3.51, 13.86, 8.76], [13.51, 12.84, 6.66], [6.73, 5.16, 4.44], [7.89, 3.38, 7.68], [6.25, 8.72, 9.87], [4.19, 9.63, 12.59], [0.96, 1.56, 10.99], [10.15, 3.88, 4.49], [4.5, 13.59, 0.8], [1.51, 3.24, 7.86], [12.1, 6.7, 1.86], [9.92, 7.8, 4.6], [3.16, 6.59, 9.85], [6.12, 6.12, 12.59], [13.43, 9.11, 6.78]], "Te": [[0.05, 9.12, 13.8], [9.2, 1.13, 10.78], [13.1, 5.33, 5.77], [10.42, 0.52, 5.36], [0.88, 9.69, 9.87], [7.94, 2.57, 1.54], [13.02, 13.32, 2.96], [8.28, 7.06, 0.76], [1.3, 7.89, 3.75], [4.85, 2.67, 10.13], [13.32, 5.38, 10.13], [3.67, 3.6, 13.88], [9.04, 11.27, 10.11], [4.12, 6.98, 1.79], [9.95, 4.36, 12.9]]}}, "density": {"method": "The volume that VASP's r²SCAN+rVV10 gave after the learned potential's quench.", "known_error": "It was about 4% under the measured density in 32 chalcogenide glasses and films.", "g_per_cm3": 5.21}, "thermal_conductivity": {"method": "Calculated by the harmonic theory of Allen and Feldman, in r²SCAN+rVV10 without spin, by our plane-wave PAW DFT code. That relaxed the cell's atoms again at its volume, to 0.003 eV/Å, and found its force constants by perturbation theory, at 300 eV and Γ. They were interpolated to 4×4×4 wavevectors. The long-ranged forces of the Born charges are left out in this cell, where the filled and empty levels at that k-point, which may be a defect's, lie within 0.5 eV, and the levels there are smeared by 0.05 eV. A mode's diffusivity sums its couplings to the others by the heat flux, and we gave that sum's delta function a Gaussian's standard deviation of 0.37 meV, which is four spacings of the lower half of the modes. The modes have Bose–Einstein statistics, and the structure is frozen at every temperature. Anharmonicity, the long free paths of sound waves, any electrons' heat and a film's interfaces are left out.", "known_error": "It usually reads low, and it failed its check on changes. For about 35 chalcogenide glasses and films at room temperature, it gave a median of about 0.75 of the measured value, and 0.6 to 1.15 for eight in ten. Most bulk selenides read about 0.7, as did Ge₂Sb₂Te₅, the best-measured film, while one laboratory's films and two Te-rich glasses mostly read high. It followed the changes among bulk Ge–Ga–Se glasses, but among like tellurides it did worse than assuming none. Other temperatures are unchecked, and many such glasses soften or crystallise below 600 K.", "at_300_k_w_per_m_k": 0.182, "along_x_y_and_z_at_300_k_w_per_m_k": [0.162, 0.197, 0.186], "by_temperature_w_per_m_k": {"100 K": 0.164, "150 K": 0.174, "200 K": 0.178, "250 K": 0.181, "300 K": 0.182, "400 K": 0.183, "500 K": 0.184, "600 K": 0.184}}, "run_times": ["r²SCAN+rVV10 relaxation, perturbation theory and Allen–Feldman sums in our DFT code (103 atoms): 989 s on 16 vCPUs (AMD EPYC)."]}